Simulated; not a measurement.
{"title": "O• taking H from (*C)₃SiH, on 4H-SiC(0001), with one H on each top Si atom", "sort": "abstraction by a radical", "process": "chemical etching, by neutral molecules or atoms in a vacuum, with no ions, light or solvent", "equation": "(*C)₃SiH + O(g) → (*C)₃Si• + OH(g)", "notation": "A star marks an atom that is bound to the rest of the solid, a dot a dangling bond, and (g) one molecule or atom in the gas.", "surface": "4H-SiC(0001), with one H on each top Si atom.", "molecules": ["O, oxygen atom"], "series": [{"series": "A radical takes an atom from the surface (the surface: 4H-SiC(0001), with one H on each top Si atom; the site: 1; the bond: to H; the atom's end groups: H; the atom's bonds to the solid: 3)", "what_changes": "the etchant", "here": "O"}, {"series": "A radical takes an atom from the surface (the etchant: O; the atom's end groups: H; the atom's bonds to the solid: 3; the kind of bond: an end group's)", "what_changes": "the surface and its site", "here": "4H-SiC(0001), with one H on each top Si atom; site 1; (*C)₃SiH; bond to H"}], "method": {"slab": "The slab was cut from the bulk crystal, with 4 bilayers and an H-capped back. The lowest bilayer and its H are held. For this record DFT relaxed all but the 36 held atoms of the slab's 120 (Si₄₈C₄₈H₂₄), in a periodic cell of 10.65 by 10.65 Å at 120° (0.98 nm²) that is 25 Å high. The cell's sides and the held atoms' places were set beforehand, with our DFT code, another plane-wave PAW code.", "dft": "Plane-wave PAW DFT in VASP 6.6.1, with a cutoff of 500 eV, the Γ point alone, Gaussian smearing of 0.01 eV and a dipole correction. Each gas is one molecule in a box, at the same cutoff. The PAW datasets are VASP's C_GW_new, H_GW, O_GW_new and Si, whose projectors are applied in real space on slabs. Structures were converged on r²SCAN+rVV10's own forces, to 0.03 eV/Å unless a doubt says otherwise, by our optimiser, in which a learned potential only chooses the next point. Each energy is then a single point from a fresh start, with its total moment held at a whole number. Where a closed shell on a slab had orbitals that polarise easily, or a narrow gap, a start with opposed moments was tried too, and a triplet if that won, if the gap was narrow or, in r²SCAN+rVV10, if one atom had filled and empty levels close together. A molecule with a small gap was tried at other total moments. Other methods began from r²SCAN+rVV10's moments, and on a slab kept an open shell's total. The lowest state is given, and that search can miss a lower one. The values in HSE06-D3(BJ), rev-vdW-DF2 and RPBE are such single points on r²SCAN+rVV10's structures, and not those methods' own minima or saddles. RPBE has no dispersion term, so can put a state that dispersion binds, as it does a large adsorbed molecule, far too high. Short launches in RPBE start each run, seed its spins, and print the charges of r²SCAN+rVV10's orbitals, which they then hold still. Their energies and forces, of which VASP can warn, aren't used. HSE06's exact exchange is on VASP's coarser grid (PRECFOCK = Fast), which by an estimate puts about 1% of such cases off by 0.02 to 0.05 eV, or over 10% of a small value.", "search": "Paths were searched with the potential PET-MAD (PET-MAD-S 1.6, learned from r²SCAN without spin), with D3(BJ) added. From 1 choice of reacting atoms it relaxed 80 poses with the bonds half made, tried to climb from 7 of them to saddles, and drove the bonds from 10 other starts, and found 10 paths, repeats included. One of the lowest paths was then tried in DFT. A lower path, or another reaction altogether, may exist. Any barrier between the gas and the path's start wasn't searched for in DFT. Beside those counts, a second search from 25 new starts, with another learned potential, offered DFT no further path. The lowest product was also sought by a second search, from new starts.", "clusters": "A value “on a cluster” is the slab's in HSE06-D3(BJ), plus the named method's less HSE06-D3(BJ)'s on C5H16OSi3, which is cut from each structure around the reacting atoms, with H on its 13 cut bonds. A gas is its own cluster. Those runs are PySCF's, all-electron and scalar-relativistic (X2C), with density fitting and no counterpoise correction. The functionals are in x2c-TZVPPall with added diffuse functions, and the VV10 and rVV10 terms are evaluated on densities that were converged without them. CCSD(T) is on restricted Hartree–Fock orbitals in x2c-TZVPPall, with a frozen core, and without the empty natural orbitals that MP2 and HSE06 hardly fill. MP2 adds those orbitals and the step to x2c-QZVPPall with diffuse functions, without extrapolating. Whatever the cluster leaves out, such as most of a molecule's binding by dispersion, stays the hybrid's. In six steps of deposition, ωB97M-V's values on a cluster lay a mean 0.07 eV (6%) from its values on the whole slab in our DFT code, mostly binding more, and 0.19 eV (25%) for one adsorption.", "zero_point_terms": "They are harmonic, from the vibrations of 6 atoms at and around the reacting bonds, with all the others held. DFT's are from central differences of 0.03 Å, which soften the turning of an X–H, so that a free H₂'s or HF's reads up to about 200i cm⁻¹. "}, "known_errors": ["For five abstractions of H from silanes and germane by H or Br atoms in the gas, whose measured activation energies are 0.03 to 0.22 eV, r²SCAN+rVV10 and HSE06-D3(BJ) gave no barrier, and CCSD(T) on r²SCAN+rVV10's paths was 67% too low, so all missed our mark. These checks, and any counts of repeated searches, are from calculations in our DFT code, another code. The quickest 26 of 28 steps that were searched afresh in both codes had the same sort of outcome, though in one a search found only a part of the path. Their r²SCAN+rVV10 barriers and other energies differed by a mean 0.018 eV (under 2%), and by at most 0.05 eV but for two reaction energies (0.13 and 0.28 eV), whose searches probably found different products. The other 2 weren't compared.", "In a random 44 steps with a whole barrier, a harder search from another seed moved that by a mean 0.04 eV (3%), and lowered no highest saddle by over 0.05 eV, but in two it found only a barrier 0.3 or 0.5 eV (5 or 48%) higher. Of eight with a partial or stray path, it lowered one by 1.05 eV (75% of those barriers' mean). Of 11 with no barrier, it gave a saddle in one. ", "Energies are electronic ones, extrapolated to no smearing, with no zero-point, thermal or entropy terms and no spin–orbit coupling. They hold for this slab and coverage, and the slab's size wasn't varied for this case."], "doubts": ["Semilocal DFT spreads an unpaired electron too widely, which usually lowers a radical's barriers, and can remove them.", "Some of these results are doubtful; see the notes after them."], "reacting_bonds": {"mechanism_searched": "The radical takes H from Si, and leaves with it.", "site_and_mechanism": "directly", "bonds_to_form": ["O121–H109"], "bonds_to_break": ["Si85–H109"]}, "outcome": "No barrier was found along this path. DFT followed it downhill to the reacted state. It starts 0.07 eV below the reactants apart, with the gas's nearest atom 2.6 Å from one of the surface's. The step's largest rise is from the path's end to the products apart.", "values": [{"quantity": "barrier from the path's start to its end", "definition": "No saddle was found, in r²SCAN+rVV10. The other methods didn't test that.", "eV": {"r²SCAN+rVV10": 0.0}}, {"quantity": "largest rise, with further reactions", "definition": "Each method's own largest rise from one state to a later one, between the reactants and the products, among the states that it calculated. In r²SCAN+rVV10 it's from the path's end to the products apart. It isn't that of the equation as written, since other bonds have changed too (in the path's end, H119–O121 formed, and Si95–H119 parted).", "eV": {"r²SCAN+rVV10": 1.47, "CCSD(T) on a cluster": null, "HSE06-D3(BJ)": 1.45, "rev-vdW-DF2": 1.64, "RPBE": 1.47, "ωB97M-V on a cluster": null}}, {"quantity": "reaction energy", "definition": "The energy of the products apart less that of the reactants apart. It's negative where the step releases energy. The surface after was relaxed from this path's end, and may not be in its lowest form.", "eV": {"r²SCAN+rVV10": -0.75, "CCSD(T) on a cluster": null, "HSE06-D3(BJ)": -0.61, "rev-vdW-DF2": -0.81, "RPBE": -0.87, "ωB97M-V on a cluster": null}}, {"quantity": "reaction energy before anything leaves, with further reactions", "definition": "The energy of the path's end less that of the reactants apart. It isn't that of the equation as written, since other bonds have changed too (in the path's end, H119–O121 formed, and Si95–H119 parted).", "eV": {"r²SCAN+rVV10": -2.22, "CCSD(T) on a cluster": null, "HSE06-D3(BJ)": -2.06, "rev-vdW-DF2": -2.45, "RPBE": -2.34, "ωB97M-V on a cluster": null}}, {"quantity": "desorption energy of what leaves, with further reactions", "definition": "The energy of the products apart less that of the path's end. It includes the surface's relaxation afterwards, and no barrier to it was searched for. It isn't that of the equation as written, since other bonds have changed too (in the path's end, H119–O121 formed, and Si95–H119 parted).", "eV": {"r²SCAN+rVV10": 1.47, "CCSD(T) on a cluster": null, "HSE06-D3(BJ)": 1.45, "rev-vdW-DF2": 1.64, "RPBE": 1.47, "ωB97M-V on a cluster": null}}], "notes": ["A separate search over sites and conformers found no product of this equation alone that lies more than 0.05 eV below this path's.", "CCSD(T) on a cluster gave no energy for the arriving gas and the path's end. A closed shell or a doublet on the cluster can't stand for the slab's spin.", "ωB97M-V on a cluster gave no energy for the arriving gas and the path's end. A closed shell or a doublet on the cluster can't stand for the slab's spin."], "states": {"about": "All of these are r²SCAN+rVV10's, unless a key names another method. An atom's number is its place in the cell, and a bonded neighbour is any atom within about 1.3 times the sum of the covalent radii, which at a saddle can be a mere contact. Energies count from the surface before the step, with any arriving gas far away. Stiff vibrations are the harmonic ones above 1300 cm⁻¹, of the atoms around the reacting bonds alone. An atom's moment is that within its Voronoi cell. A slab's gap and edges are those of the whole thin slab at its k-points, surface states and underside included, so they aren't the material's own. Where a molecule has no bound empty level, its LUMO is a state of its box. The dipole is the whole cell's, and is positive where its positive end is on top. Bader's charges are from VASP's smooth valence density, in basins that critic2 found, and in tests lay up to 0.23 e from those of our DFT code (about 6% of Si's, and 10% of H's). ", "in_order": [{"state": "the surface before the step", "is": "a minimum", "lengths_Å": {"Si85–H109": 1.49}, "stiff_vibrations_per_cm": [2178], "bonded_neighbours_Å": {"Si85": "H109 1.49, C83 1.88, C82 1.88, C73 1.88", "H109": "Si85 1.49"}, "bader_charges_e": {"Si85": 2.73, "H109": -0.66}, "gap_eV": {"r²SCAN+rVV10": 2.84, "HSE06-D3(BJ)": 3.44}, "band_edges_from_the_vacuum_eV": {"r²SCAN+rVV10": {"highest_filled": -6.14, "lowest_empty": -3.29}, "HSE06-D3(BJ)": {"highest_filled": -6.51, "lowest_empty": -3.07}}, "dipole_e_Å": -1.04}, {"state": "the arriving gas", "is": "an atom of O", "bonded_neighbours_Å": {"O121": "none"}, "bader_charges_e": {"O121": 0.0}, "moments_muB": {"molecule": 2.0, "O121": 2.0}}, {"state": "the path's start", "is": "no minimum, but the point from which DFT's free relaxation began, as the potential's search placed it", "energy_eV": -0.07, "lengths_Å": {"O121–H109": 2.59, "Si85–H109": 1.5}}, {"state": "the path's end", "is": "a minimum", "energy_eV": -2.22, "lengths_Å": {"O121–H109": 0.96, "Si85–H109": 3.91}, "stiff_vibrations_per_cm": [3813], "bonded_neighbours_Å": {"Si85": "C82 1.88, C73 1.88, C83 1.88", "H109": "O121 0.96", "O121": "H109 0.96, H119 0.97"}, "bader_charges_e": {"Si85": 2.06, "H109": 0.61, "O121": -1.26}, "moments_muB": {"cell": 2.0, "Si85": 0.63, "Si95": 0.5, "H119": 0.16}, "gap_eV": {"r²SCAN+rVV10": 1.66, "HSE06-D3(BJ)": 2.11}, "dipole_e_Å": -1.34, "other_bonds_since_the_reactants": "H119–O121 formed, and Si95–H119 parted"}, {"state": "the surface after the step", "is": "a minimum", "bonded_neighbours_Å": {"Si85": "C82 1.88, C73 1.88, C83 1.88"}, "bader_charges_e": {"Si85": 2.07}, "moments_muB": {"cell": 1.0, "Si85": 0.64}, "gap_eV": {"r²SCAN+rVV10": 1.73, "HSE06-D3(BJ)": 2.19}, "band_edges_from_the_vacuum_eV": {"r²SCAN+rVV10": {"highest_filled": -5.35, "lowest_empty": -3.63}, "HSE06-D3(BJ)": {"highest_filled": -5.6, "lowest_empty": -3.41}}, "dipole_e_Å": -1.06}, {"state": "the leaving gas", "is": "a molecule of HO", "lengths_Å": {"O121–H109": 0.97}, "stiff_vibrations_per_cm": [3681], "bonded_neighbours_Å": {"H109": "O121 0.97", "O121": "H109 0.97"}, "bader_charges_e": {"H109": 0.6, "O121": -0.6}, "moments_muB": {"molecule": 1.0, "O121": 0.95}, "homo_lumo_gap_eV": {"r²SCAN+rVV10": 2.33, "HSE06-D3(BJ)": 4.09}}]}, "structures": {"about": "Positions in Å of the reacting groups and the atoms that hold them, with the vacuum along +z. The minima and saddles are r²SCAN+rVV10's. The slab is periodic in its plane, so two bonded atoms may be printed a cell apart.", "the path's start": "C73 -0.89 4.61 14.66; C82 -3.55 3.08 14.66; C83 -3.55 6.15 14.66; Si85 -2.66 4.61 15.28; H109 -2.66 4.61 16.77; H119 -5.32 6.15 16.77; O121 -2.69 4.66 19.36", "the path's end": "C73 -0.88 4.61 14.66; C82 -3.55 3.07 14.66; C83 -3.55 6.16 14.66; Si85 -2.66 4.61 15.26; H109 -4.14 5.38 18.79; H119 -5.15 5.97 17.82; O121 -5.00 5.80 18.76"}, "notes_on_the_results": {"doubts": ["It ends on a hexagonally stacked bilayer, which is one of this polytype's two sorts of terrace.", "By the path's end, H119–O121 formed, and Si95–H119 parted too. The equation doesn't show that, and the energies include it."]}, "run_times": ["search for the step's paths with the learned potential PET-MAD and D3(BJ) (121 atoms): 634 s on 16 vCPUs (Intel Xeon).", "starts for a second search with the learned potential PET-MAD and D3(BJ) (121 atoms): 381 s on 8 vCPUs (AMD EPYC).", "searches for saddles and their ends with a learned potential, and not DFT (121 atoms): 18 s on one shared H100.", "search for the lowest product with the learned potential PET-MAD and D3(BJ) (121 atoms): 127 s on 16 vCPUs (Intel Xeon).", "first guesses at the step's saddles with the learned potential PET-MAD and D3(BJ) (121 atoms): 173 s on 16 vCPUs (Intel Xeon).", "relaxations with a learned potential, and not DFT (119 atoms): 7 s on one shared H100.", "checks of the proposed structures with the learned potential PET-MAD and D3(BJ) (121 atoms): 29 s on 8 vCPUs (Intel Xeon).", "single points of a molecule or a capped cluster in HSE06-D3(BJ), ωB97M-V, r²SCAN+rVV10, in a triple-zeta basis, in PySCF, 3 runs (2 to 24 atoms): 19 to 401 s each on 8 vCPUs (AMD EPYC).", "CCSD(T) of a molecule or a capped cluster in a triple-zeta basis, with MP2 in a quadruple-zeta one, in PySCF, 2 runs (23 to 24 atoms): 402 to 2,786 s each on 16 vCPUs (Intel Xeon).", "CCSD(T) of a molecule or a capped cluster in a triple-zeta basis, with MP2 in a quadruple-zeta one, in PySCF (2 atoms): 15 s on 8 vCPUs (Intel Xeon)."]}